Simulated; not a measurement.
{"formula": "MnIn(BF4)2", "space_group": "P-3m1", "property": "relaxed structure and formation energy", "method": {"name": "r²SCAN+U (U = 1.7 eV on Mn)", "program": "dft", "known_error": "On oxides and halides with a U in our tests, it missed measured formation enthalpies by 0.03 eV per atom and volumes by 1% on average. Its competing phases and elements may have used any of our builds. Put on one zero, their energies agreed within 0.13 meV per atom in nine of ten, but about one magnetic run in fifty ended in another state."}, "notes": ["A learned potential took the relaxation's first steps, and DFT finished it. No distortion of lower symmetry was looked for, except any that an order of spins or orbitals brings, so the crystal may be unstable against one.", "The hull is built from a list of measured and predicted phases of these elements, in the same method. Most of those were relaxed by a learned potential and then loosely by DFT, which in a few left the potential's cell as it was.", "The energies of the metals with a U, and of O₂, F₂ and Cl₂, each have a shift that is fitted to measured formation enthalpies.", "In our tests on fluorides of Cr and Co, the method favoured the metal's higher valence by about 0.2 eV per metal atom, which bears on the energy above the hull.", "A label such as F1 counts that element's sites, in the structure's order.", "Our list of phases has no other structure of this formula, so none was compared.", "Its gap is called direct or indirect in the zone of the magnetic cell, which is twice as large as the crystal's primitive cell and folds its bands.", "In our tests on five chlorides and bromides, the gap in r²SCAN with a U was up to 1.5 eV too narrow. We have tested no fluoride, whose gap may be several eV too narrow.", "r²SCAN+U can choose the wrong magnetic order, or give one to a crystal that really has none."], "caution": "Some of these results are doubtful; see the notes after them.", "values": {"formation_energy_eV_per_atom": -2.631, "energy_above_hull_meV_per_atom": 179, "band_gap_eV": 0.25, "gap_is_direct": false, "least_direct_gap_eV": 0.9, "density_g_per_cm3": 2.97, "volume_Å3_per_atom": 16.01, "magnetic_order": "antiferromagnetic", "kind_of_order_is_decided_in_this_method": true, "net_moment_μB_per_formula_unit": 0.0, "dimensions_of_bonding": 3, "is_polar": false, "nearest_neighbours_Å": {"B–F": 1.38, "Mn–F": 2.26, "Mn–In": 3.13}, "neighbours": {"Mn": "6 F at 2.26 Å and 2 In at 3.13 Å", "In": "2 Mn at 3.13 Å (180° apart)", "B": "4 F (1 at 1.38 and 3 at 1.41 Å)", "F1": "1 B at 1.38 Å", "F2": "1 B at 1.41 Å and 1 Mn at 2.26 Å (B–F–Mn 180°)"}, "lowest_mixture_of_other_formulas": [{"formula": "Mn(BF4)2", "space_group": "Pnma", "share_of_atoms": 0.917, "formation_energy_eV_per_atom": -3.066, "structure_is_from": "the Materials Project"}, {"formula": "In", "share_of_atoms": 0.083}], "energy_above_that_mixture_meV_per_atom": 179}, "structure": {"cell": {"a": 5.949, "c": 6.267}, "sites": [["Mn", "1a", 0, 0, 0], ["In", "1b", 0, 0, 0.5], ["B", "2d", "1/3", "2/3", 0.206], ["F", "2d", "1/3", "2/3", 0.426], ["F", "6i", 0.2053, 0.7947, 0.1276]], "relaxed_in": "r²SCAN+U (U = 1.7 eV on Mn)", "before_relaxation": {"source": "a calculated one from the Alexandria database", "space_group": "P-3m1", "cell": {"a": 6.052, "c": 6.232}, "sites": [["Mn", "1a", 0, 0, 0], ["In", "1b", 0, 0, 0.5], ["B", "2d", "1/3", "2/3", 0.2219], ["F", "2d", "1/3", "2/3", 0.4458], ["F", "6i", 0.2057, 0.7943, 0.1427]]}}, "notes_on_the_results": {"notes": ["Through its 6 F, Mn shares corners with 6 B. Through its 4 F, B shares corners with 3 Mn. That count leaves out In.", "The formation energy is relative to Mn's fitted energy, tetragonal In, α-rhombohedral B and F₂'s fitted energy.", "Occupations of the d shells' natural orbitals, out of 1 for each spin, with U = 1.7 eV on Mn: Mn, majority 1.00 × 4, 0.98 and minority 0.24, 0.03 × 2, 0.01 × 2.", "The electrons with a U may settle in several states, and this is the lowest that a search found in this cell."]}, "run_times": {"relaxation_and_ground_state": ["The learned potential PET-OMat, first guess at the structure, which DFT may not use (12 atoms): 10 s on 4 vCPUs (AMD EPYC).", "r²SCAN+U single point, 5 runs (spin-polarised): from 9 s (12 atoms, 4×4×4 k-mesh) to 52 s (24 atoms, 18 k-points, light settings) on 4 vCPUs (AMD EPYC), summing to 2.1 min.", "r²SCAN+U single point, 7 runs (spin-polarised): from 9 s (24 atoms, 72 k-points, light settings) to 42 s (24 atoms, 288 k-points) on 16 vCPUs (AMD EPYC), summing to 2.1 min.", "r²SCAN+U search for the lowest filling of the orbitals, 2 runs (spin-polarised, light settings): 12 s (12 atoms, 18 k-points) and 18 s (24 atoms, 8 k-points) on 4 vCPUs (AMD EPYC).", "r²SCAN+U relaxation (12 atoms, 243 k-points, spin-polarised, 8 steps): 19 s on 16 vCPUs (AMD EPYC).", "r²SCAN+U single point with band energies, 2 runs (24 atoms, 288 k-points, spin-polarised): 37 s (bands at 43 k-points) and 52 s (bands at 120 k-points) on 16 vCPUs (AMD EPYC).", "Together these used 73 vCPU-minutes."]}}